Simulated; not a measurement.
{"formula": "CsCuTc2O8", "space_group": "P-3", "property": "effective masses", "method": {"name": "r²SCAN without spin–orbit coupling or phonons, as the bare bands' conductivity masses, averaged over each edge's carriers at 300 K", "program": "The DFT code and BoltzTraP2 26.3.1"}, "notes": ["A carrier's mass is the harmonic mean over directions.", "The distance to the next band is the least at one k-point, among the states within 0.1 eV of the edge.", "Values are capped at 50 mₑ. A heavier mass is only rough, and the interpolation's noise can make it far too light.", "Coordinates of k are in the reciprocal axes of the conventional cell.", "The remaining notes are on the crystal's structure and ground state.", "r²SCAN binds monovalent Cu in oxides too weakly against divalent Cu and the metal, by about 0.1 eV for each Cu atom in our test against measurement. So it makes Cu₂O unstable against CuO and Cu, though the real one is stable.", "r²SCAN puts Cu's and Ag's filled d levels too high, so such a compound's gap is typically 0.8 to 1.5 eV too narrow, and can close."], "caution": "Some of these results are doubtful; see the notes after them.", "values": {"electron_mass_mₑ": 2.7, "electron_masses_by_direction_mₑ": {"in the ab plane": 2.4, "along c": 3.4}, "electron_density_of_states_mass_mₑ": 3.8, "effective_density_of_conduction_states_at_300_K_per_cm3": 1.8e+20, "conduction_bottom_at": "near k = (0.66, −0.32, 0.2)", "distance_to_the_next_conduction_band_eV": 0.24, "hole_mass_mₑ": 5.7, "hole_masses_by_direction_mₑ": {"in the ab plane": 3.9, "along c": "over 50"}, "hole_density_of_states_mass_mₑ": 12, "effective_density_of_valence_states_at_300_K_per_cm3": 1e+21, "valence_top_at": "L", "distance_to_the_next_valence_band_eV": 0.04}, "structure": {"cell": {"a": 5.409, "c": 8.341}, "sites": [["Cs", "1a", 0, 0, 0], ["Cu", "1b", 0, 0, 0.5], ["Tc", "2d", "1/3", "2/3", 0.2899], ["O", "2d", "1/3", "2/3", 0.0837], ["O", "6g", 0.0637, 0.3375, 0.3549]], "relaxed_in": "r²SCAN", "starting_structure": "a calculated one from the Alexandria database"}, "ground_state": {"method": "r²SCAN", "program": "dft", "energy_above_hull_meV_per_atom": 9, "magnetic_order": "none"}, "notes_on_the_results": {"notes": ["Holes, whose edge lies at L: 3.86 mₑ in the ab plane and 180 along c, with a harmonic mean of 5.73. Their density-of-states mass, with all bands and valleys, is 12.0 mₑ. At the edge's own wavevector, the next band lies 0.19 eV lower. Among the states within 0.1 eV of the edge, that vertical distance falls to about 0.04 eV.", "The gap of these bands, 1.05 eV, is well under HSE06's with spin–orbit coupling, 1.83, so their edges may be other states than the real ones, or have other shapes."], "on_the_method": {"known_error": "We have no test on bands as narrow as its holes', whose masses depend strongly on the functional, and whose real carriers often hop as small polarons."}}, "run_times": {"this_property": ["r²SCAN single point with band energies, 3 runs (12 atoms, 48 k-points): from 4 s (bands at 1 k-point) to 8 s (bands at 24 k-points) on 4 vCPUs, summing to 19 s.", "r²SCAN single point with band energies, 3 runs (12 atoms, 48 k-points): from 9 s to 21 s (both of those: bands at 320 k-points) on 16 vCPUs, summing to 47 s.", "BoltzTraP2, band interpolation and Boltzmann transport (12 atoms, 6 bands, 311 irreducible k-points): 6 s on 4 vCPUs (Intel Xeon).", "Together these used 14 vCPU-minutes."]}}